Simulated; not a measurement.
{"formula": "Mg3ZnTe4", "space_group": "P-43m", "property": "point defect", "of": {"defect": "N on Te's site"}, "method": {"name": "HSE06 supercell at one k-point, with the atoms held where r²SCAN+rVV10 left them after a search in PBEsol, and corrected for its size", "program": "VASP 6.6.1, with our DFT code for the band gap and the permittivities, and pydefect 0.10.1 for the correction", "known_error": "Only two deep acceptors' levels were checked, which were 0.06 and 0.13 eV deeper than measured; it binds localised holes less deeply than our study in r²SCAN, by up to 2 eV in the widest gaps."}, "notes": ["Only the nearest neighbours are listed, so longer bonds may be left out.", "The remaining notes are on the crystal's structure and ground state.", "The gap in r²SCAN+rVV10 is typically 20 to 30% too narrow, by our tests.", "With spin–orbit coupling a gap in r²SCAN+rVV10 is usually too narrow, so it needn't be nearer the real one than the gap without."], "caution": "Some of these results are doubtful; see the notes after them.", "structure": {"cell": {"a": 6.351}, "sites": [["Mg", "3c", 0, 0.5, 0.5], ["Zn", "1a", 0, 0, 0], ["Te", "4e", 0.242, 0.242, 0.242]], "relaxed_in": "r²SCAN+rVV10", "starting_structure": "a calculated one from the Alexandria database"}, "values": {"host_band_gap_eV": 2.82, "stable_charges": [0, -1], "further_charges_may_be_stable": true, "transition_levels": [{"charges": "0/-1", "above_valence_band_eV": null, "below_conduction_band_eV": null}]}, "ground_state": {"method": "r²SCAN+rVV10", "program": "our DFT code", "energy_above_hull_meV_per_atom": 15, "magnetic_order": "none"}, "notes_on_the_results": {"notes": ["Charges from +1 to −1 were calculated, in a supercell of 48 atoms whose images lie 11.0 Å apart. There, at one k-point, VASP relaxed six defect structures with PBEsol, and then, with r²SCAN+rVV10, the best at each charge that the defect held. A relaxation stops, often at its first step in the second functional, once it is predicted to gain under 4 meV more in the first or 8 meV in the second, and that gain is counted. One that runs out of steps may have up to 50 meV left. The size correction (after Kumagai and Oba) uses a static permittivity of 8.0.", "VASP then ran HSE06 on three of the defect's structures and on the perfect cell, with the atoms held. Those are the states that were stable in r²SCAN or might become so, and the hybrid hasn't tested any other charge. The valence-band top is the perfect cell's highest level, moved by r²SCAN's step from its k-point to the true top, and the gap of 2.8 eV is HSE06's by our DFT code. These values leave out spin–orbit coupling, which narrows the ground state's gap by 0.26 eV.", "As the Fermi level rises through the gap, the defect's charge goes from 0 to −1. (0/−1) isn't settled: at a charge of 0, the study in r²SCAN traps its hole, and the hybrid binds it less than that study does, and by under 0.6 eV if at all, on a structure from that study. It isn't known whether the defect can turn positive.", "Counting from the valence-band top, the study from r²SCAN+rVV10's energies, in the same gap, has (0/−1) at 0.40 eV.", "At a charge of −1, it has 1 Zn at 1.97 Å and 3 Mg at 2.05 Å, where Te had 1 Zn at 2.66 Å and 3 Mg at 2.78 Å, and one Zn atom has moved 0.8 Å towards the defect's site.", "The study in r²SCAN traps a hole 0.40 eV from the valence-band top, at a charge of 0. Methods can differ by half an eV or more on such a carrier, even on one structure.", "These further numbers aren't settled. A state at a charge of 0 isn't counted, since a carrier is bound less than in the study in r²SCAN. If it is counted, then by HSE06's own states, at 0 and −1, (0/−1) lies 0.14 eV above the valence-band top.", "No starting structure put a second hole into the first one's distortion, so a state with two may lie lower than any here, which would deepen its level or add one.", "HSE06 often makes so wide a gap too narrow, by a few tenths of an eV or, in the widest, by over 2 eV, so levels may lie further from one edge or both than is given, and one just inside the true gap may be missed."]}, "run_times": {"this_property": ["Our DFT code, r²SCAN single point, 2 runs (8 atoms): 4 s (32 k-points) and 30 s (256 k-points) on 4 vCPUs (Intel Xeon).", "Our DFT code, r²SCAN single point with band energies, 3 runs (8 atoms): from 7 s (32 k-points, bands at 4 k-points) to 11 s (32 k-points, bands at 19 k-points) on 4 vCPUs (Intel Xeon), summing to 25 s.", "Our DFT code, HSE06 single point (8 atoms, 32 k-points): 23 s on 16 vCPUs (Intel Xeon).", "Our DFT code, r²SCAN DFPT Γ-point phonons, permittivity and Born charges with their ground state (8 atoms, 54 k-points, 96-point k-mesh for the field's response in a reduced basis): 14 min on 4 vCPUs (Intel Xeon).", "pydefect, finite-size charge corrections, 16 runs: 2 to 3 s each on 4 vCPUs, summing to 37 s.", "Its runs, timed or not, include those on the perfect crystal, and the semilocal search for the defect's structures."]}}